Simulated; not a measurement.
{"formula": "CuPd3O6", "space_group": "Cmmm", "property": "altermagnetism and spin splitting", "method": {"name": "r²SCAN+U (U = 3 eV on Cu)", "program": "dft", "known_error": "Its classing of a given order agreed with a second analysis for all 137 antiferromagnets in our tests, so it is as sure as the calculated order and structure."}, "notes": ["These values belong to the calculated collinear order, which may well not be the real one, and another order would have others.", "The remaining notes are on the crystal's structure and ground state.", "r²SCAN+U can choose the wrong magnetic order, or give one to a crystal that really has none."], "caution": "The crystal's structure or ground state is in some doubt; see the notes after the results.", "values": {"is_altermagnet": false, "largest_spin_moment_within_a_sphere_μB": 0.7}, "structure": {"cell": {"a": 7.168, "b": 9.886, "c": 3.086}, "sites": [["Cu", "2a", 0, 0, 0], ["Pd", "2b", 0.5, 0, 0], ["Pd", "4f", 0.25, 0.25, 0.5], ["O", "4j", 0, 0.1446, 0.5], ["O", "8p", 0.2047, 0.3721, 0]], "relaxed_in": "r²SCAN+U (U = 3 eV on Cu)", "starting_structure": "a calculated one from the Open Quantum Materials Database"}, "ground_state": {"method": "r²SCAN+U", "program": "dft", "energy_above_hull_meV_per_atom": 0, "magnetic_order": "antiferromagnetic"}, "notes_on_the_results": {"notes": ["In the calculated order, spins are opposed in all of the Cu–Cu pairs at 3.09 Å. The real crystal's pattern can be another.", "It isn't an altermagnet, since a translation takes one spin's atoms to the other's, which makes the two spins' bands the same at every k-point. None of the orders that were searched is one.", "The remaining notes are on the crystal's structure and ground state.", "The crystal comes out as a metal with its U, which suits insulators: a U favours moments, and an order of charges or orbitals that would open a gap can be missed."]}}